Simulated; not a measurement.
{"formula": "NaBa2TcH6", "space_group": "Fm-3m", "property": "elastic stiffness", "method": {"name": "r²SCAN, from the stresses under strains of about 1% with the atoms relaxed, at 0 K", "program": "dft", "known_error": "In our tests of r²SCAN on semiconductors and insulators without moments, the bulk modulus was typically 6% from the measured one (167 crystals), and the shear modulus 4%, mostly too high (57)."}, "notes": ["The constants are the independent ones, in Voigt's notation.", "The first three moduli are a polycrystal's, as Hill's means of Reuss's and Voigt's bounds, and they give the sound speeds and the Debye temperature. The hydrostatic bulk modulus is a single crystal's, in the limit of zero pressure. The minimum conductivity is Cahill's estimate of what vibrations alone would carry in the same solid fully disordered, at high temperature, and isn't the crystal's.", "An elastically stable crystal can still have unstable vibrations.", "The remaining notes are on the crystal's structure and ground state.", "The gap in r²SCAN is typically 20 to 30% too narrow, by our tests."], "structure": {"cell": {"a": 8.166}, "sites": [["Na", "4a", 0, 0, 0], ["Ba", "8c", 0.25, 0.25, 0.25], ["Tc", "4b", 0.5, 0.5, 0.5], ["H", "24e", 0.2766, 0, 0]], "relaxed_in": "r²SCAN", "starting_structure": "a calculated one from the Open Quantum Materials Database"}, "values": {"bulk_modulus_GPa": 52.8, "shear_modulus_GPa": 31.5, "young_modulus_GPa": 78.8, "poisson_ratio": 0.25, "elastically_stable": true, "elastic_constants_GPa": {"C11": 102, "C12": 28.3, "C44": 28.4}, "density_g_per_cm3": 4.9, "hydrostatic_bulk_modulus_GPa": 52.8, "bulk_modulus_bounds_GPa": [52.8, 52.8], "shear_modulus_bounds_GPa": [31.2, 31.8], "universal_anisotropy_index": 0.08, "bulk_over_shear_modulus": 1.68, "young_moduli_along_x_y_z_GPa": [89.6, 89.6, 89.6], "linear_compressibilities_along_x_y_z_per_TPa": [6.31, 6.31, 6.31], "longitudinal_sound_speed_km_per_s": 4.4, "transverse_sound_speed_km_per_s": 2.54, "mean_sound_speed_km_per_s": 2.82, "debye_temperature_K": 351, "minimum_lattice_thermal_conductivity_W_per_m_K": 0.92}, "ground_state": {"method": "r²SCAN", "program": "dft", "energy_above_hull_meV_per_atom": 0, "magnetic_order": "none"}, "run_times": {"this_property": ["r²SCAN relaxation in a fixed cell for the elastic constants, 2 runs (10 atoms, 5×5×5 k-mesh): 12 s (3 steps) and 14 s (4 steps) on 4 vCPUs (Intel Xeon)."]}}